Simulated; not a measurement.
{"formula": "CuRhO2", "space_group": "R-3m", "property": "point defect", "of": {"defect": "interstitial H"}, "method": {"name": "DD-RSH-CAM supercell at one k-point, with the atoms held where r²SCAN left them after a search in PBEsol, and corrected for its size", "program": "VASP 6.6.1, with our DFT code for the band gap and the permittivities, and pydefect 0.10.1 for the correction", "known_error": "Hydrogen's levels were 0.13 eV from measured ones on average in eight semiconductors."}, "notes": ["Charges from +1 to −1 were calculated, in a supercell of 72 atoms whose images lie 9.6 Å apart. There, at one mean-value k-point, away from Γ, VASP relaxed twelve defect structures with PBEsol, and then, with r²SCAN, the best at each charge that the defect held. A relaxation stops, often at its first step in the second functional, once it is predicted to gain under 4 meV more in the first or 8 meV in the second, and that gain is counted. One that runs out of steps may have up to 50 meV left. The size correction (after Kumagai and Oba) uses a static permittivity of 9.2 to 12.3 by axis.", "Only its likeliest places were calculated, so a lower one may have been missed. Only the nearest neighbours are listed, so longer bonds may be left out.", "The remaining notes are on the crystal's structure and ground state.", "r²SCAN puts Cu's and Ag's filled d levels too high, so such a compound's gap is typically 0.8 to 1.5 eV too narrow, and can close."], "caution": "Some of these results are doubtful; see the notes after them.", "structure": {"cell": {"a": 3.085, "c": 17.024}, "sites": [["Cu", "3a", 0, 0, 0], ["Rh", "3b", 0, 0, 0.5], ["O", "6c", 0, 0, 0.1072]], "relaxed_in": "r²SCAN", "starting_structure": "a measured one from the Crystallography Open Database"}, "values": {"host_band_gap_eV": 2.59, "stable_charges": [1, 0], "further_charges_may_be_stable": true, "transition_levels": [{"charges": "+1/0", "above_valence_band_eV": 0.68, "below_conduction_band_eV": 1.91}]}, "ground_state": {"method": "r²SCAN", "program": "our DFT code", "energy_above_hull_meV_per_atom": 0, "magnetic_order": "none"}, "notes_on_the_results": {"notes": ["VASP then ran DD-RSH-CAM on three of the defect's structures and on the perfect cell, with the atoms held. Those are the states that were stable in r²SCAN or might become so, and the hybrid hasn't tested any other charge. The valence-band top is the perfect cell's highest level, moved by r²SCAN's step from its k-point to the true top, and the gap of 2.6 eV is DD-RSH-CAM's by our DFT code. DD-RSH-CAM's share of exact exchange falls from 100% at short range to 10% at long range, which is the inverse of the crystal's electronic permittivity, and is half way between at 0.3 Å. Where a band edge is made of d levels whose shell isn't full, DD-RSH-CAM's gap can be far too wide: by 1 to 3 eV in the monoxides from MnO to NiO (Liu et al., 2020, J. Phys.: Condens. Matter 32, 015502). In our tests it is 0.7 eV too wide in TiO₂, whose shell is empty, and in LiCoO₂, whose cobalt has no moment, it is 6.5 eV where HSE06 gives 4.2. In our tests DD-RSH-CAM gives Cu₂O its measured gap, but makes those of CuCl, CuBr and CuI 0.5 to 0.8 eV too wide.", "A charge of −1 isn't counted, since its last carriers may belong to the host, and stay near the defect only in so small a cell. But it may be a real state of the defect.", "As the Fermi level rises through the gap, the defect's charge seems to go from +1 to 0, then −1. (+1/0) lies 0.68 eV above the valence-band top and 1.91 eV below the conduction-band bottom. (0/−1) isn't settled, and came out 2.48 eV above the valence-band top and 0.11 eV below the conduction-band bottom.", "Counting from the valence-band top, the study from r²SCAN's energies, in HSE06's gap of 2.3 eV, has (+1/0) at 0.48 eV. That puts (+1/0) 1.77 eV below HSE06's conduction-band bottom.", "At a charge of +1, it has 1 O at 1.00 Å. At a charge of 0, with one unpaired electron and 62% of the atoms' spin on three Cu, it has 3 Cu at 1.72 Å. At a charge of −1, it has 3 Cu at 1.71 Å.", "At a charge of +1, DD-RSH-CAM leaves a force of 0.9 eV/Å, net of any in the perfect cell, on an atom, so that state might gain up to some tenths of an eV by relaxing."]}, "run_times": {"this_property": ["Our DFT code, r²SCAN DFPT permittivity and Born charges with their ground state (4 atoms, 500 k-points, further k-points of its own for the field's response): 18 s on 4 vCPUs (AMD EPYC).", "Our DFT code, RPA@r²SCAN dielectric matrix at one q-point with its ground state (4 atoms, 16 k-points, 420 empty bands, 150 eV screening cutoff): 4 s on 4 vCPUs (AMD EPYC).", "Our DFT code, DD-RSH-CAM single point (4 atoms, 432 k-points): 26 s on 16 vCPUs (AMD EPYC).", "Our DFT code, DD-RSH-CAM's screened stand-in single point with band energies (4 atoms, 432 k-points, bands at 4 k-points): 42 s on 16 vCPUs (AMD EPYC).", "Our DFT code, r²SCAN single point (4 atoms, 256 k-points): 4 s on 4 vCPUs (AMD EPYC).", "Our DFT code, HSE06 single point with band energies (4 atoms, 432 k-points, bands at 4 k-points): 44 s on 16 vCPUs (AMD EPYC).", "Our DFT code, r²SCAN single point with band energies (4 atoms, 400 k-points, bands at 4 k-points): 6 s on 4 vCPUs (AMD EPYC).", "Our DFT code, r²SCAN DFPT Γ-point phonons, permittivity and Born charges with their ground state (4 atoms, 500 k-points, further k-points of its own for the field's response): 29 s on 4 vCPUs (Intel Xeon Platinum 8488C).", "pydefect, finite-size charge corrections, 14 runs: 2 to 5 s each on 4 vCPUs (AMD EPYC), summing to 33 s.", "Its runs, timed or not, include those on the perfect crystal, and the semilocal search for the defect's structures."]}}